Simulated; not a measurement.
{"formula": "RbKPb2F6", "space_group": "Amm2", "property": "Bader charges", "method": {"name": "r²SCAN, with Bader's analysis of the density", "program": "our DFT code", "known_error": "In our tests on over 100 crystals, our DFT code's and VASP's mean charges of an element differed by 0.01 e in the median, and by about 0.3 e at most, in perchlorates, where our DFT code's match a calculation with all the electrons."}, "notes": ["A Bader charge is not an oxidation state: in a salt it's usually smaller, and in an alloy it also counts how the atoms share the space.", "Our own script averages the atoms' charges, and gives any maximum of the density on a bond between two like atoms of a non-metal or metalloid to those atoms.", "The values leave out spin–orbit coupling.", "The remaining notes are on the crystal's structure and ground state.", "Without spin–orbit coupling, the gap in r²SCAN of a halide of Tl or Pb is typically about 10% too narrow.", "With spin–orbit coupling a gap in r²SCAN is usually too narrow, so it needn't be nearer the real one than the gap without."], "values": {"mean_charges_e": {"Rb": 0.91, "K": 0.9, "Pb": 1.55, "F": -0.82}, "mean_basin_volumes_Å3": {"Rb": 27.5, "K": 21.1, "Pb": 23.8, "F": 17.4}}, "structure": {"cell": {"a": 4.691, "b": 9.014, "c": 9.774}, "sites": [["Rb", "2a", 0, 0, 0], ["K", "2a", 0, 0, 0.4143], ["Pb", "4e", 0.5, 0.2367, 0.7188], ["F", "2b", 0.5, 0, 0.1778], ["F", "2b", 0.5, 0, 0.84], ["F", "4d", 0, 0.2182, 0.237], ["F", "4e", 0.5, 0.1812, 0.4355]], "relaxed_in": "r²SCAN", "starting_structure": "a calculated one, made by putting other elements into a structure from the Materials Project or the Crystallography Open Database and relaxing it with the learned potential PET-OMat"}, "ground_state": {"method": "r²SCAN", "program": "our DFT code", "energy_above_hull_meV_per_atom": 35, "magnetic_order": "none"}, "notes_on_the_results": {"notes": ["The basins leave out 3% of the cell, where the density is under 0.001 electrons per bohr³."]}, "run_times": {"this_property": ["Our DFT code, r²SCAN single point with Bader charges (10 atoms, 200 k-points): 35 s on 4 vCPUs (Intel Xeon)."]}}